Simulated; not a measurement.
{"formula": "LaOs4Sb12", "space_group": "Im-3", "property": "relaxed structure and ground state", "method": {"name": "optB88-vdW", "program": "VASP 6.6.1", "in_general": "The crystal is relaxed with density functional theory in VASP, a plane-wave PAW code, using optB88-vdW, a nonlocal van der Waals functional, with spin. DFT starts from a learned potential's guess (PET-MAD or PET-OMat) where that lies near the starting structure, and from the starting structure too where the guess goes far. A few collinear magnetic orders are tried wherever a moment survives, and the relaxation keeps the starting symmetry unless such an order lowers it. All this is at 0 K, for perfectly ordered crystals, without zero-point energy, spin–orbit coupling or a Hubbard U. VASP gives the energies, forces and stresses, and our own optimiser moves the atoms and the cell, with the stress corrected for the finite cutoff."}, "values": {"volume_Å3_per_atom": 24.76, "density_g_per_cm3": 9.31, "formation_energy_eV_per_atom": -0.164, "band_gap_eV": 0.0, "magnetic_order": "none"}, "structure": {"cell": {"a": 9.443}, "sites": [["La", "2a", 0, 0, 0], ["Os", "8c", 0.25, 0.25, 0.25], ["Sb", "24g", 0, 0.1569, 0.3394]], "relaxed_in": "optB88-vdW", "starting_structure": "a calculated one from the Materials Project", "before_relaxation": {"space_group": "Im-3", "cell": {"a": 9.366}, "sites": [["La", "2a", 0, 0, 0], ["Os", "8c", 0.25, 0.25, 0.25], ["Sb", "24g", 0, 0.1574, 0.3404]]}}, "notes_on_the_results": {"notes": ["Relaxed LaOs₄Sb₁₂: space group Im-3, 17 atoms in the primitive cell, 24.76 Å³ per atom, 9.31 g/cm³", "Neighbours: La has 12 Sb at 3.53 Å [distorted icosahedron]. Os has 6 Sb at 2.66 Å [octahedron, angles 85 to 95°]. Sb has 2 Os at 2.66 Å (125° apart), 2 Sb at 2.96 and 3.03 Å and 1 La at 3.53 Å.", "Formation energy: −0.164 eV per atom, from double hcp La (space group P6_3/mmc), hcp Os (space group P6_3/mmc) and rhombohedral Sb (space group R-3m).", "Magnetism: no moments survive from a start with parallel spins.", "Band gap (optB88-vdW): none, so it is a metal. Its Fermi level lies about 0.5 eV below a gap of about 0.5 eV, with 1 hole between them for every 17 atoms."]}, "run_times": {"this_calculation": ["VASP, optB88-vdW single point, 2 runs (17 atoms): 2.1 min (3×3×3 k-mesh, spin-polarised, light settings) and 2.8 min (5×5×5 k-mesh) on 32 vCPUs.", "The learned potential PET-OMat, finite-difference Hessian to precondition DFT's relaxation (17 atoms): 11 s on 4 vCPUs (AMD EPYC).", "VASP, optB88-vdW relaxation (17 atoms, 4×4×4 k-mesh, 3 steps): 5.7 min on 32 vCPUs (AMD EPYC).", "VASP, optB88-vdW single point with band energies (17 atoms, 5×5×5 k-mesh, bands at 23 k-points): 5.8 min on 32 vCPUs (AMD EPYC).", "Together these used 8.8 vCPU-hours."]}}